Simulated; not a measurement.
{"formula": "SnH6C2OSF2", "space_group": "P-1", "property": "effective masses", "method": {"name": "r²SCAN+rVV10 without spin–orbit coupling or phonons, as the bare bands' conductivity masses, averaged over each edge's carriers at 300 K", "program": "The DFT code and BoltzTraP2 26.3.1"}, "notes": ["A carrier's mass is the harmonic mean over directions.", "The distance to the next band is the least at one k-point, among the states within 0.1 eV of the edge.", "Coordinates of k are in the reciprocal axes of the conventional cell.", "The remaining notes are on the crystal's structure and ground state.", "In a crystal of molecules, the gap in r²SCAN+rVV10 was typically 35 to 45% narrower than by G₀W₀ in our tests."], "caution": "Some of these results are doubtful; see the notes after them.", "values": {"electron_mass_mₑ": 1.6, "electron_masses_by_direction_mₑ": {"at 6° from a": 0.96, "at 10° from the normal to the ac plane": 1.6, "at 7° from the normal to the ab plane": 5.9}, "electron_density_of_states_mass_mₑ": 2.6, "effective_density_of_conduction_states_at_300_K_per_cm3": 1e+20, "conduction_bottom_at": "near k = (0.51, −0.01, 0.34)", "distance_to_the_next_conduction_band_eV": 0.06, "hole_mass_mₑ": 3.2, "hole_masses_by_direction_mₑ": {"at 11° from c": 1.8, "at 10° from a": 4.0, "at 8° from the normal to the ac plane": 8.2}, "hole_density_of_states_mass_mₑ": 4.8, "effective_density_of_valence_states_at_300_K_per_cm3": 2.6e+20, "valence_top_at": "near k = (0.01, 0.37, 0.07)", "distance_to_the_next_valence_band_eV": 0.11}, "structure": {"cell": {"a": 5.536, "b": 7.683, "c": 7.774, "alpha": 72.17, "beta": 72.99, "gamma": 74.97}, "sites": [["Sn", "2i", 0.1839, 0.4551, 0.1678], ["H", "2i", 0.1396, 0.7804, 0.4736], ["H", "2i", 0.1827, 0.1603, 0.8711], ["H", "2i", 0.2151, 0.9178, 0.8887], ["H", "2i", 0.2178, 0.0814, 0.6664], ["H", "2i", 0.44, 0.6581, 0.3651], ["H", "2i", 0.4288, 0.7789, 0.5347], ["C", "2i", 0.2675, 0.0489, 0.8], ["C", "2i", 0.3458, 0.7771, 0.4243], ["O", "2i", 0.2834, 0.142, 0.3364], ["S", "2i", 0.3914, 0.9815, 0.2398], ["F", "2i", 0.0672, 0.6579, 0.9136], ["F", "2i", 0.4604, 0.3488, 0.9678]], "relaxed_in": "r²SCAN+rVV10", "starting_structure": "a measured one from the Crystallography Open Database"}, "ground_state": {"method": "r²SCAN+rVV10", "program": "dft", "energy_above_hull_meV_per_atom": 150, "magnetic_order": "none"}, "notes_on_the_results": {"notes": ["HSE06 puts the valence top at zone-boundary point k = (0, 0.5, 0), so the holes' masses may differ from these."], "on_the_method": {"known_error": "We have no test on crystals of molecules or on bands as narrow as its holes', whose masses depend strongly on the functional, and whose real carriers often hop as small polarons."}}, "run_times": {"this_property": ["r²SCAN+rVV10 single point with band energies, 6 runs (26 atoms, 36 k-points): from 7 s (bands at 2 k-points) to 17 s (bands at 320 k-points) on 16 vCPUs (AMD EPYC), summing to 76 s.", "BoltzTraP2, band interpolation and Boltzmann transport (26 atoms, 5 bands, 605 irreducible k-points): 10 s on 4 vCPUs (AMD EPYC).", "Together these used 21 vCPU-minutes."]}}